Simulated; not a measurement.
{"formula": "Ti6IrHg", "space_group": "Pm-3", "property": "electric field gradients and quadrupole couplings", "method": {"name": "r²SCAN", "program": "dft", "known_error": "In our tests on 74 crystals, none a known magnet or with a U, 83 quadrupole couplings lay typically 10% from the measured ones, but small ones can be far off, and in four salts with nearly degenerate d orbitals Fe's Mössbauer splittings were mostly 1.6 to 3 times too large."}, "notes": ["The gradients are for atoms at rest. Vzz is the tensor's principal value of largest size. A coupling is the size of eQVzz/h, for the isotope's tabulated quadrupole moment Q (Stone, IAEA, INDC(NDS)-0833, 2021).", "Spin–orbit coupling is left out, which can move the gradients at and beside Ir and Hg. In our tests it moved some heavy elements' by next to nothing, and Bi's in Bi₂Se₃ by over half.", "The gradients are those of the magnetic state, whose order, uneven filling of the orbitals or slight distortion can give a site a gradient or an asymmetry that the structure's symmetry forbids. Where it makes a site's atoms differ, the largest is given. An NQR line leaves out the hyperfine field of that order, which would split it."], "caution": "Some of these results are doubtful; see the notes after them.", "structure": {"cell": {"a": 5.083}, "sites": [["Ti", "6f", 0.2384, 0, 0.5], ["Ir", "1a", 0, 0, 0], ["Hg", "1b", 0.5, 0.5, 0.5]], "relaxed_in": "r²SCAN", "starting_structure": "a calculated one from the Open Quantum Materials Database"}, "values": {"sites": {"Ti": {"Vzz_1e21_V_per_m2": -4.48, "asymmetry": 0.82, "Vzz_axis": "along ⟨100⟩", "isotope": "49Ti", "quadrupole_coupling_size_MHz": 26.8, "highest_NQR_line_MHz": 5.32}, "Ir": {"Vzz_1e21_V_per_m2": null}, "Hg": {"Vzz_1e21_V_per_m2": null}}}, "ground_state": {"method": "r²SCAN", "program": "dft", "energy_above_hull_meV_per_atom": 16, "magnetic_order": "antiferromagnetic", "kind_of_order_is_decided_in_this_method": false}, "notes_on_the_results": {"notes": ["In 10²¹ V/m², Vzz comes out as +0.07 (asymmetry 0.00) at Ir and +0.38 (asymmetry 0.00) at Hg. That isn't given as a value, since this run lacks the harder PAW data that we use for that element.", "Where the asymmetry is near 1, Vzz's sign and axis say little.", "The remaining notes are on the crystal's structure and ground state.", "The magnetic order is undecided, since the lowest states are too close to rank with confidence. DFT often gives a metal weak moments that the real one lacks, so this one's may not be real."]}, "run_times": {"this_property": ["r²SCAN single point with electric field gradients, 2 runs (16 atoms, spin-polarised): 17 s (7×7×7 k-mesh) and 28 s (9×9×9 k-mesh) on 16 vCPUs (AMD EPYC)."]}}